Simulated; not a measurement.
{"formula": "Ni2GeO4", "space_group": "Fd-3m", "property": "core-level binding energy in X-ray photoemission", "of": {"line": "O 1s"}, "method": {"name": "r²SCAN+U (U = 2.4 eV on Ni) without the valence electrons' spin–orbit coupling, with a core electron taken out of one atom in a supercell of 112 atoms, and the valence electrons relaxed (ΔSCF)", "program": "dft", "known_error": "We have set no line with a U against a measurement. Without one, r²SCAN's own energies in crystals with a gap were usually too high, by up to 1.3 eV for a 1s line and 3.8 for others."}, "notes": ["The spins were started in the crystal's antiferromagnetic order.", "Counted from the valence band's top, an energy tells as much of that top as of the atom's charge, and a spectrum that is counted from the Fermi level would lie higher.", "The energies are the calculation's own, with no measured line to set their scale. In the supercell, the DFT code's search for a lower state of the electrons was off. Satellites, vibrations and surfaces are left out.", "The remaining notes are on the crystal's structure and ground state.", "In our tests on oxides of divalent Mn or Ni, the gap in r²SCAN with a U was mostly too narrow, by up to 1.8 eV.", "r²SCAN+U can choose the wrong magnetic order, or give one to a crystal that really has none."], "caution": "The crystal's structure or ground state is in some doubt; see the notes after the results.", "structure": {"origin_choice": 2, "cell": {"a": 8.239}, "sites": [["Ni", "16c", 0, 0, 0], ["Ge", "8b", 0.375, 0.375, 0.375], ["O", "32e", 0.2503, 0.2503, 0.2503]], "relaxed_in": "r²SCAN+U (U = 2.4 eV on Ni)", "starting_structure": "a calculated one from the Materials Project"}, "values": {"binding_energy_from_the_valence_band_top_eV": 529.24, "counted_from": "the valence band's top"}, "ground_state": {"method": "r²SCAN+U", "program": "dft", "energy_above_hull_meV_per_atom": 0, "magnetic_order": "antiferromagnetic"}, "notes_on_the_results": {"notes": ["The same calculation in plain r²SCAN gives 529.69 eV.", "The hole leaves the supercell charged. The DFT code adds 0.43 eV for its periodic images, with the electrons' permittivity of 4.6 to 4.7 that it gives in PBEsol+U.", "The remaining notes are on the crystal's structure and ground state.", "Learned potentials relaxed some other structures of this formula and put them higher, and DFT didn't calculate them, so one may still be lower."]}, "run_times": {"this_property": ["r²SCAN+U single point (28 atoms, 16 k-points, spin-polarised): 15 s on 4 vCPUs (AMD EPYC).", "PBEsol+U DFPT permittivity and Born charges with their ground state (28 atoms, 64 k-points, 240-point k-mesh for the field's response in a reduced basis, spin-polarised): 8.9 min on 32 vCPUs (AMD EPYC).", "pydefect, image-charge correction: 2 s on 4 vCPUs (AMD EPYC).", "r²SCAN+U ΔSCF core-level binding energy from a ground state and a core-hole run (112 atoms, 4 k-points, spin-polarised): 2.4 min on 16 vCPUs (AMD EPYC).", "r²SCAN single point (28 atoms, 16 k-points, spin-polarised): 15 s on 4 vCPUs (AMD EPYC).", "r²SCAN ΔSCF core-level binding energy from a ground state and a core-hole run (112 atoms, 4 k-points, spin-polarised): 2.5 min on 16 vCPUs (AMD EPYC).", "Together these used 6.1 vCPU-hours."]}}